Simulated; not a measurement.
{"formula": "CaIrGaSn", "space_group": "Amm2", "property": "plasma frequency and Fermi velocity", "method": {"name": "r²SCAN", "program": "The DFT code and BoltzTraP2 26.3.1", "known_error": "In our tests on 28 metals, its plasma frequencies missed the measured ones by 13% in the median and were mostly too high, most of all in the magnets Fe and FeSn, at 1.7 and 2.6 times the measured."}, "notes": ["BoltzTraP2 interpolated the bands from 228 irreducible k-points. The sums over the Fermi surface are at 300 K, without spin–orbit coupling. The plasma frequency is Drude's, unscreened. All electrons are taken to have one mean free path λ, which isn't calculated. Correlations that make electrons heavier are left out."], "structure": {"cell": {"a": 7.374, "b": 4.241, "c": 10.636}, "sites": [["Ca", "2a", 0, 0, 0], ["Ca", "2b", 0.5, 0, 0.1306], ["Ir", "2a", 0, 0, 0.2685], ["Ir", "2b", 0.5, 0, 0.8418], ["Ga", "4c", 0.1925, 0, 0.7184], ["Sn", "4c", 0.2954, 0, 0.4146]], "relaxed_in": "r²SCAN", "starting_structure": "a calculated one from the Open Quantum Materials Database"}, "values": {"plasma_frequency_eV": 4.34, "rms_fermi_velocity_1e5_m_per_s": 6.33, "resistivity_times_mean_free_path_1e-16_ohm_m2": 17.1, "lowest_plasma_frequency_eV": 3.23, "highest_plasma_frequency_eV": 5.36, "resistivity_times_mean_free_path_along_best_axis_1e-16_ohm_m2": 11.5, "resistivity_times_mean_free_path_along_worst_axis_1e-16_ohm_m2": 27.6}, "ground_state": {"method": "r²SCAN", "program": "dft", "energy_above_hull_meV_per_atom": 24, "magnetic_order": "none"}, "notes_on_the_results": {"notes": ["The plasma frequency is 5.36 eV along b, 4.17 along a and 3.23 along c, with a root mean square of 4.34. On their own k-mesh, these sums have 0.37 states per eV and atom at the Fermi level.", "The resistivity times λ is 11.5 × 10⁻¹⁶ Ω m² along b, 19.1 along a and 27.6 along c, with a harmonic mean of 17.1."]}, "run_times": {"this_property": ["r²SCAN single point with band energies (8 atoms, 300 k-points, bands at 102 k-points): 44 s on 4 vCPUs (Intel Xeon).", "r²SCAN single point with band energies, 2 runs (8 atoms, 300 k-points): 9 s (bands at 228 k-points) and 32 s (bands at 320 k-points) on 16 vCPUs.", "BoltzTraP2, band interpolation and Boltzmann transport, 2 runs (8 atoms, 5 bands): 6 s (102 irreducible k-points) and 7 s (228 irreducible k-points) on 4 vCPUs (AMD EPYC).", "Together these used 15 vCPU-minutes."]}}